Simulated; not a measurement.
{"formula": "HfCrAs", "space_group": "P-62m", "property": "relaxed structure and formation energy", "method": {"name": "r²SCAN", "program": "dft", "known_error": "On magnetic metals in our tests, it missed measured formation enthalpies by 0.08 eV per atom and volumes by 2% on average. Its competing phases and elements may have used any of our builds. Put on one zero, their energies agreed within 0.13 meV per atom in nine of ten, but about one magnetic run in fifty ended in another state."}, "notes": ["A learned potential took the relaxation's first steps, and DFT finished it. No distortion of lower symmetry was looked for, except any that an order of spins or orbitals brings, so the crystal may be unstable against one.", "The values with spin–orbit coupling rest on a further run, with no atom moved and the spins started along c. All the others leave it out.", "The hull is built from a list of measured and predicted phases of these elements, in the same method. Most of those were relaxed by a learned potential and then loosely by DFT, which in a few left the potential's cell as it was.", "In our tests the cohesive energies of 22 transition metals missed by 0.4 eV per atom on average, and a compound carries its elements' errors in proportion.", "The states at the Fermi level are averaged over about 0.1 eV.", "A label such as As1 counts that element's sites, in the structure's order.", "Our list of phases has no other structure of this formula, so none was compared.", "r²SCAN puts the magnetic metals Cr, Fe and Co too low in energy beside many of their compounds, so one that has been made can seem unstable, most of all where that element is among its competing phases. In our tests, the formation energies of CoSb, Co₂P, Zr₂Co, HfCo₂, FeGe, FeSi and Cr₃Si lay about 0.1 to 0.2 eV per atom above measured ones, but those of Pt's alloys with Cr or Fe (CrPt₃, FePt, FePt₃ and Fe₃Pt) lay about as far below.", "r²SCAN can give a metal moments that are too large, or that the real one lacks, and can choose the wrong order.", "r²SCAN's large moments on Cr made several metals' volumes over 5% too large in our tests."], "values": {"formation_energy_eV_per_atom": -0.638, "energy_above_hull_meV_per_atom": 130, "cohesive_energy_eV_per_atom": 4.88, "band_gap_eV": 0.0, "states_at_fermi_level_per_eV_per_atom": 0.63, "unenhanced_sommerfeld_coefficient_mJ_per_K2_per_mol_of_atoms": 1.47, "density_g_per_cm3": 10.36, "volume_Å3_per_atom": 16.31, "magnetic_order": "ferromagnetic", "kind_of_order_is_decided_in_this_method": true, "net_moment_μB_per_formula_unit": 2.5, "formation_energy_with_spin_orbit_eV_per_atom": -0.637, "band_gap_with_spin_orbit_eV": 0.0, "states_at_fermi_level_with_spin_orbit_per_eV_per_atom": 0.6, "dimensions_of_bonding": 3, "is_polar": false, "nearest_neighbours_Å": {"Cr–As": 2.5, "Hf–As": 2.76}, "neighbours": {"Hf": "5 As (4 at 2.76 and 1 at 2.77 Å), 6 Cr (2 at 2.96 and 4 at 3.05 Å) and 4 Hf at 3.53 Å", "Cr": "4 As (2 at 2.50 and 2 at 2.58 Å), 2 Cr at 2.89 Å and 6 Hf (2 at 2.96 and 4 at 3.05 Å) [CrAs₄ tetrahedron, angles 96 to 116°]", "As1": "6 Cr at 2.50 Å and 3 Hf at 2.77 Å [AsCr₆Hf₃ tricapped trigonal prism]", "As2": "3 Cr at 2.58 Å and 6 Hf at 2.76 Å [AsCr₃Hf₆ tricapped trigonal prism]"}, "lowest_mixture_of_other_formulas": [{"formula": "HfAs", "space_group": "P6_3/mmc", "share_of_atoms": 0.667, "formation_energy_eV_per_atom": -1.151, "structure_is_from": "the Materials Project"}, {"formula": "Cr", "share_of_atoms": 0.333}], "energy_above_that_mixture_meV_per_atom": 130}, "structure": {"cell": {"a": 6.74, "c": 3.732}, "sites": [["Hf", "3f", 0.4114, 0, 0], ["Cr", "3g", 0.7521, 0, 0.5], ["As", "1a", 0, 0, 0], ["As", "2d", "1/3", "2/3", 0.5]], "relaxed_in": "r²SCAN", "before_relaxation": {"source": "a calculated one from the Alexandria database", "space_group": "P-62m", "cell": {"a": 6.831, "c": 3.475}, "sites": [["Hf", "3f", 0.4029, 0, 0], ["Cr", "3g", 0.7483, 0, 0.5], ["As", "1a", 0, 0, 0], ["As", "2d", "1/3", "2/3", 0.5]]}}, "notes_on_the_results": {"notes": ["Through its 5 As, Hf shares edges with 6 Hf and 6 Cr, and corners with 10 Hf (Hf–As–Hf 120 to 137°) and 6 Cr. Through its 4 As, Cr shares edges with 6 Hf and 2 Cr, and corners with 6 Hf and 10 Cr (Cr–As–Cr 96 to 141°).", "The formation energy is relative to hcp Hf, antiferromagnetic bcc Cr and black As (not its usual form)."]}, "run_times": {"relaxation_and_ground_state": ["The learned potential PET-OMat, first guess at the structure, which DFT may not use (9 atoms): 11 s on 4 vCPUs (AMD EPYC).", "r²SCAN single point, 9 runs (9 atoms): from 21 s (396 k-points, light settings) to 77 s (832 k-points, spin-polarised) on 4 vCPUs (Intel Xeon), summing to 7.4 min.", "r²SCAN single point, 12 runs (spin-polarised): from 27 s (18 atoms, 198 k-points, light settings) to 3.6 min (18 atoms, 216 k-points, light settings) on 16 vCPUs (Intel Xeon), summing to 16 min.", "r²SCAN relaxation, 4 runs (spin-polarised): from 19 s (9 atoms, 360 k-points, 3 steps) to 2.1 min (18 atoms, 144 k-points, 6 steps) on 16 vCPUs (Intel Xeon), summing to 5.0 min.", "r²SCAN relaxation, 2 runs (9 atoms): 25 s (396 k-points, 2 steps) and 56 s (360 k-points, 7 steps) on 4 vCPUs (Intel Xeon).", "r²SCAN single point with band energies (9 atoms, 832 k-points, bands at 148 k-points, spin-polarised): 50 s on 16 vCPUs (Intel Xeon).", "r²SCAN single point with density of states (9 atoms, 200 k-points, 1,600-point k-mesh for the density of states, spin-polarised): 19 s on 16 vCPUs (Intel Xeon).", "r²SCAN+SOC single point with density of states (9 atoms, 200 k-points, 1,600-point k-mesh for the density of states): 83 s on 16 vCPUs (Intel Xeon).", "Together these used 6.8 vCPU-hours."]}}